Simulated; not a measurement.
{"formula": "Fe2Si", "space_group": "P-3m1", "property": "band gap", "method": {"name": "HSE06, without phonons or spin–orbit coupling", "program": "dft", "known_error": "In our tests HSE06 closed several narrow gaps, of up to 0.3 eV, and an optical one of 0.75 eV. A zero can also be false where the real crystal has a lower symmetry."}, "notes": ["The remaining notes are on the crystal's structure and ground state.", "r²SCAN puts the magnetic metals Cr, Fe and Co too low in energy beside many of their compounds, so one that has been made can seem unstable, most of all where that element is among its competing phases.", "r²SCAN can give a metal moments that are too large, or that the real one lacks, and can choose the wrong order."], "values": {"band_gap_eV": 0.0}, "structure": {"cell": {"a": 3.898, "c": 4.813}, "sites": [["Fe", "1a", 0, 0, 0], ["Fe", "1b", 0, 0, 0.5], ["Fe", "2d", "1/3", "2/3", 0.1789], ["Si", "2d", "1/3", "2/3", 0.6797]], "relaxed_in": "r²SCAN", "starting_structure": "a calculated one from the Materials Project"}, "ground_state": {"method": "r²SCAN", "program": "dft", "energy_above_hull_meV_per_atom": 28, "band_gap_eV": 0.0, "magnetic_order": "antiferromagnetic"}, "run_times": {"this_property": ["HSE06 single point with band energies (12 atoms, 144 k-points, bands at 3 k-points, spin-polarised): 2.4 min on 16 vCPUs (AMD EPYC).", "HSE06 single point (12 atoms, 144 k-points, spin-polarised): 1.9 min on 16 vCPUs (Intel Xeon).", "Together these used 68 vCPU-minutes."]}}